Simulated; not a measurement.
{"series": "Binding of CH₂N₅⁻, to give Zn(II) with n × 5-aminotetrazolate, at a net charge of +2 − n", "what_changes": "the number of ligands, n", "about": "These values are gathered from the members' own records, and the series may have further members that aren't given here. A pair of members is compared in the methods that have both. The methods disagree on it if two put it in opposite orders, each by more than any stated margin, and it's otherwise too close to tell if one is within that margin. Signs are counted likewise. A percentage is null where the mean size is within the margin. Agreement between methods doesn't show that they're right.", "quantities": [{"quantity": "log₁₀ K of binding, with 12 outer waters", "methods_and_checks": ["Single points in def2-TZVPD and SMD water, with any CCSD(T) in a local approximation (DLPNO) and near its basis limit, on B3LYP-D4's structures and vibrations of the lowest forms that a learned potential proposed, at 25 °C. Any CCSD(T) has ωB97M-V's outer waters. All methods share their arrangements, which scatter by about 6 kJ/mol a solute, so small differences between members may be chance. Against 553 binding constants that were measured, or follow from measured constants, ωB97M-V's values with 12 outer waters were 2.5 powers of ten off on average (50% of their mean size), with a mean error of +1.8. The other methods' average misses were: PBE0-D3(BJ) 3.3, r²SCAN-D4 2.9, CCSD(T) 2.5 (on 131). Between like-charged cases that differ only in the ion or the ligand, the 2741 changes were off by 67% of their measured mean size, and 92% of the 1754 of a power of ten or more had the right sign. Within one oxidation state, the 2708 changes were off by 67% of their measured mean size, and 92% of the 1736 of a power of ten or more had the right sign. The check of ωB97M-V, whose marks were 2 powers of ten, 50% and 85%, was missed."], "members": [{"member": "n = 1", "note": "[Zn(H₂O)₆]²⁺ + CH₂N₅⁻ ⇌ [Zn(CH₂N₅)(H₂O)₅]⁺ + H₂O.", "ωB97M-V": 2.3, "PBE0-D3(BJ)": 1.8, "r²SCAN-D4": 1.4, "CCSD(T)": 1.8}, {"member": "n = 2", "note": "[Zn(CH₂N₅)(H₂O)₅]⁺ + CH₂N₅⁻ ⇌ [Zn(CH₂N₅)₂(H₂O)₄] + H₂O.", "ωB97M-V": 3.0, "PBE0-D3(BJ)": 2.6, "r²SCAN-D4": 2.7}], "agreement": {"margin": 0.5, "all methods": {"on_each_member's_sign": {"agree": 2, "disagree": 0}, "on_each_pair's_order": {"agree": 1, "disagree": 0}}, "PBE0-D3(BJ) against ωB97M-V": {"on_each_member's_sign": {"agree": 2, "disagree": 0}, "on_each_pair's_order": {"agree": 1, "disagree": 0}, "mean_difference": -0.45, "mean_absolute_difference_as_percent_of_the_mean_size": 17.0, "mean_absolute_difference_in_changes_between_members_as_percent_of_their_mean_size": 14.3}, "r²SCAN-D4 against ωB97M-V": {"on_each_member's_sign": {"agree": 2, "disagree": 0}, "on_each_pair's_order": {"agree": 1, "disagree": 0}, "mean_difference": -0.6, "mean_absolute_difference_as_percent_of_the_mean_size": 22.6, "mean_absolute_difference_in_changes_between_members_as_percent_of_their_mean_size": 85.7}}}, {"quantity": "log₁₀ K of binding, with no outer waters", "methods_and_checks": ["Single points in def2-TZVPD and SMD water, with any CCSD(T) in a local approximation (DLPNO) and near its basis limit, on B3LYP-D4's structures and vibrations of the lowest forms that a learned potential proposed, at 25 °C. Each species' form was chosen by ωB97M-V, allowing for outer waters, and so needn't be its lowest without them, or in another method. Against 553 binding constants that were measured, or follow from measured constants, ωB97M-V's values with no outer waters were 9.3 powers of ten off on average (185% of their mean size), with a mean error of +9.3. The other methods' average misses were: PBE0-D3(BJ) 10.0, r²SCAN-D4 10.1, LC-ωPBE-D3(BJ) 10.4, CCSD(T) 9.1 (on 188). Between like-charged cases that differ only in the ion or the ligand, the 2741 changes were off by 121% of their measured mean size, and 93% of the 1754 of a power of ten or more had the right sign. Within one oxidation state, the 2708 changes were off by 120% of their measured mean size, and 93% of the 1736 of a power of ten or more had the right sign. The check of ωB97M-V, whose marks were 2 powers of ten, 50% and 85%, was missed."]}, {"quantity": "the product's shortest bond from the centre to that ligand, in Å", "methods_and_checks": ["B3LYP-D4 in C-PCM water, with no outer waters. Each species' form was chosen by ωB97M-V, allowing for outer waters, and so needn't be its lowest without them, or in another method."], "members": [{"member": "n = 1", "note": "In [Zn(CH₂N₅)(H₂O)₅]⁺.", "B3LYP-D4": 2.068}, {"member": "n = 2", "note": "In [Zn(CH₂N₅)₂(H₂O)₄].", "B3LYP-D4": 2.074}]}]}